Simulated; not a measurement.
{"formula": "GaSe", "space_group": "C2/m", "property": "band gap under pressure", "method": {"name": "r²SCAN+rVV10, from cells of slightly less and more volume with the shape and atoms relaxed, at 0 K", "program": "dft", "known_error": "In our tests of r²SCAN on nine mostly stiff crystals without moments, the gap's dE/d ln V was on average 1.0 eV from the measured one and its dE/dP 7 meV per GPa, though a soft crystal's error per GPa can be many times that."}, "notes": ["Its molecules, chains or layers are only weakly bound to one another, so the modulus, and any slope per GPa, is rough.", "The remaining notes are on the crystal's structure and ground state.", "The gap in r²SCAN+rVV10 is typically 20 to 30% too narrow, by our tests."], "structure": {"cell": {"a": 16.601, "b": 3.757, "c": 9.818, "beta": 104.74}, "sites": [["Ga", "4i", 0.0665, 0, 0.0876], ["Ga", "4i", 0.2539, 0, 0.699], ["Ga", "4i", 0.3623, 0, 0.5754], ["Se", "4i", 0.0441, 0, 0.3296], ["Se", "4i", 0.3438, 0, 0.3202], ["Se", "4i", 0.3423, 0, 0.9418]], "relaxed_in": "r²SCAN+rVV10", "starting_structure": "a calculated one from the Alexandria database"}, "values": {"gap_slope_with_pressure_meV_per_GPa": -92.8, "gap_slope_with_log_volume_eV": 2.07, "least_direct_gap_slope_with_log_volume_eV": 2.07, "hydrostatic_bulk_modulus_GPa": 22.3}, "measured": ["Measured on GaSe (P-6m2): bulk modulus 28.6 GPa (the Reuss average, which is a lower bound, from measured elastic constants).", "Measured on GaSe (P-6m2): bulk modulus 35.5 GPa (synchrotron X-ray diffraction in a diamond anvil cell).", "Measured on GaSe (P-6m2): bulk modulus 34 GPa (give or take 2, by compression).", "Measured on GaSe (ε, P-6m2): pressure slope of the gap -115 meV/GPa (single crystal, 300 K, indirect gap, optical absorption).", "Measured on GaSe (phase not stated): pressure slope of the gap -65 meV/GPa (indirect, optical absorption threshold)."], "ground_state": {"method": "r²SCAN+rVV10", "program": "dft", "energy_above_hull_meV_per_atom": 17, "band_gap_eV": 1.7, "magnetic_order": "none"}, "notes_on_the_results": {"notes": ["With 2% less and more volume (steps of 0.02 in ln V), and the shape and atoms relaxed, the pressure changes by +0.50 and −0.39 GPa, which is a bulk modulus of 22.3 GPa. Each 1% of volume changes a by 0.60%, b by 0.11% and c by 0.47%, and the angles too.", "The r²SCAN+rVV10 gap changes by −41 meV when squeezed and by +42 meV when stretched, so dE/d ln V is 2.07 eV and dE/dP is −92.8 meV per GPa.", "The gap stays direct, so the least direct gap has nearly the same slope.", "The remaining notes are on the crystal's structure and ground state.", "The crystal lies 17 meV per atom above another structure of this formula, a measured one (COD 2105478) in space group P-6m2."]}, "run_times": {"this_property": ["r²SCAN+rVV10 relaxation in a fixed cell, 9 runs (12 atoms, 144 k-points): from 13 s (3 steps) to 27 s (5 steps) on 16 vCPUs (AMD EPYC), summing to 2.9 min.", "r²SCAN+rVV10 single point with band energies, 3 runs (12 atoms, 36 k-points, bands at 37 k-points): 7 to 8 s each on 16 vCPUs (AMD EPYC), summing to 23 s.", "Together these used 53 vCPU-minutes."]}}